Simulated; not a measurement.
{"conductor": "Rh (fcc)", "space_group": "Fm-3m (225)", "shape": "a free-standing (111) film", "atoms_in_the_bare_cut's_repeat": "Rh5", "cover_on_the_upper_face": "N", "nominal_thickness_nm_at_r²SCAN's_lattice": 1.1, "series": ["The (111) films of Rh (fcc), with N on the upper face", "Covers on the 1.10 nm (111) film of Rh (fcc)"], "about": "The ballistic conductance counts the channels that are open along the current, with the atoms at rest. It's the most that this perfect periodic structure could pass, with ideal contacts, and isn't a resistivity: a real line conducts far less once it's longer than a mean free path, and roughness can scatter its surface's states most.", "method": "Plane-wave PAW DFT in VASP, in r²SCAN, PBEsol and RPBE, at 450 eV, with the datasets N and Rh_pv, about 13 Å of vacuum and no dipole correction. The structure is r²SCAN's, and in PBEsol and RPBE it's scaled evenly to that method's own bulk volume, without being relaxed again. The self-consistent run, which gives the work function, has a Gaussian smearing of 0.06 eV, and k-points that span 60 Å or more. In its fixed potential we took the bands and their slopes at 170 k-points in r²SCAN. Our own script then continued each level linearly across its cell of that mesh, found the chemical potential at 300 K, and averaged the number of open channels over the electrons' energies. The bulk's values are calculated likewise, along the same direction. The nominal thickness is that of a layer that holds the conductor's atoms at the bulk's mean volume for an atom. The adsorption energy is over the bare film and half of a molecule of N2, at 0 K and with no zero-point energy, so a negative one binds. 1 fΩ m² is 10⁻¹⁵ Ω m², and one quantum is 77.5 µS.", "structure_found_by": "It's a flat cut through the crystal. It keeps r²SCAN's bulk lattice along its plane, in the shortest repeat. PBEsol relaxed all its atoms, both as cut and from a shaken start with no symmetry. The shaken one ended no lower, to within 4 meV, so r²SCAN then relaxed the other. Longer repeats and other packings weren't searched, so it needn't be the lowest form, and a real film might reconstruct or break up. One N atom in each 2 of those repeats was then set on the upper face at 6 places in turn, and the whole film was shaken and relaxed in PBEsol. Those ended up to 0.06 eV apart, and r²SCAN relaxed the lowest, in any symmetry that it nearly had and that cost it no energy. It did the same for the next that was over 0.02 eV higher, and this is the lower of the two. Other coverages, other orders and starts beneath the face weren't tried. The cover has one atom in every 2 repeats of the bare film, or 8.0 per nm². It's perfectly ordered, so it changes the bands but scatters nothing. Its atoms lie 2.7 Å apart, in rows that are 4.7 Å apart and run at 60° to [10-1] and 30° to [1-21]. r²SCAN's relaxation has 0.1 eV of smearing, and k-points that span 40 Å or more. With those it also tried a start with parallel moments and one with mixed signs. The cell is 0.004 eV lower with moments, so it was relaxed again with them, and the other methods start from those. Each method's final run also started from larger moments, whose state is taken, with no further relaxation, if it's over 3 meV lower. Another magnetic order may be lower still. The bare film, with which it's compared, is magnetic.", "tests": "Our sums gave free electrons' exact conductance within 1% in one, two and three dimensions, but they can miscount at a node or a small gap, usually upwards, unless the mesh there is very fine. Several metals' bulk conductances are within about 1% of those that a second code, our DFT code, gave by another method, and CoSi's and CuAl2's within 3%. A finer mesh moved most tested bulks' by at most about 1%. In seven films, of Cu, Ru, Mo, NiAl, MoP, CoSi and NbAs, a cutoff of 600 eV, 5 Å more vacuum, denser k-points or a finer mesh for the bands moved r²SCAN's conductance by at most 1.1%, its excess energy by 0.4% and its work function by 0.03 eV (0.7%). ", "lab_check": "The conductance hasn't been checked against measurements. The work functions missed our check, on 24 clean faces of ten elements, in films of 1.5 nm or more, against Derry, Kern and Worth's recommended values (as arXiv:1902.07811 quotes them). On average r²SCAN's were 0.28 eV (5.9%) off, PBEsol's 0.20 eV (4.2%) and RPBE's 0.41 eV (8.7%), mostly too low, where our mark was 5%. Their changes between faces were 38 to 43% off, against a mark of 35%, though about 89% had the right sign.", "doubts": ["Some of these results are doubtful; see the notes after them."], "results": {"r²SCAN": {"ballistic_conductance_along": {"[10-1]": {"in_quanta_of_2e2_over_h_per_nm_of_width": 22.2, "per_area_of_the_cross_section_per_fOhm_m2": 1.56, "the_bulk's_per_fOhm_m2": 2.31, "over_the_bulk's": 0.676, "over_the_bare_film's": 0.883, "quanta_with_the_chemical_potential_shifted_by_eV": {"-0.2": 21.7, "-0.1": 21.8, "+0.1": 20.7, "+0.2": 20.3}, "percent_in_the_up_spin": 47, "conductivity_over_the_bulk's_if_all_states_had_one_lifetime": 0.433}, "[1-21]": {"in_quanta_of_2e2_over_h_per_nm_of_width": 22.3, "per_area_of_the_cross_section_per_fOhm_m2": 1.58, "the_bulk's_per_fOhm_m2": 2.31, "over_the_bulk's": 0.683, "over_the_bare_film's": 0.908, "quanta_with_the_chemical_potential_shifted_by_eV": {"-0.2": 22.2, "-0.1": 22.2, "+0.1": 20.8, "+0.2": 20.3}, "percent_in_the_up_spin": 47, "conductivity_over_the_bulk's_if_all_states_had_one_lifetime": 0.469}}, "density_of_states_at_the_chemical_potential_per_eV_and_atom_of_the_conductor": 1.43, "the_bulk's_density_of_states": 1.23, "mean_of_the_two_faces'_work_functions_eV": 5.6, "adsorption_energy_eV_per_atom": 0.03, "moments_in_the_atoms'_spheres_muB": {"least": -0.13, "most": 0.46, "sum": 0.82}}, "PBEsol": {"lengths_scaled_by": 0.9935, "ballistic_conductance_along": {"[10-1]": {"in_quanta_of_2e2_over_h_per_nm_of_width": 22.1, "per_area_of_the_cross_section_per_fOhm_m2": 1.57, "the_bulk's_per_fOhm_m2": 2.33, "over_the_bulk's": 0.673, "over_the_bare_film's": 0.82, "quanta_with_the_chemical_potential_shifted_by_eV": {"-0.2": 21.5, "-0.1": 23.4, "+0.1": 21.2, "+0.2": 20.8}, "conductivity_over_the_bulk's_if_all_states_had_one_lifetime": 0.426}, "[1-21]": {"in_quanta_of_2e2_over_h_per_nm_of_width": 22.1, "per_area_of_the_cross_section_per_fOhm_m2": 1.57, "the_bulk's_per_fOhm_m2": 2.32, "over_the_bulk's": 0.675, "over_the_bare_film's": 0.842, "quanta_with_the_chemical_potential_shifted_by_eV": {"-0.2": 22.0, "-0.1": 23.5, "+0.1": 21.1, "+0.2": 20.7}, "conductivity_over_the_bulk's_if_all_states_had_one_lifetime": 0.458}}, "density_of_states_at_the_chemical_potential_per_eV_and_atom_of_the_conductor": 1.45, "the_bulk's_density_of_states": 1.24, "mean_of_the_two_faces'_work_functions_eV": 5.66, "adsorption_energy_eV_per_atom": -0.18, "moments_in_the_atoms'_spheres_muB": "none"}, "RPBE": {"lengths_scaled_by": 1.0128, "ballistic_conductance_along": {"[10-1]": {"in_quanta_of_2e2_over_h_per_nm_of_width": 21.8, "per_area_of_the_cross_section_per_fOhm_m2": 1.52, "the_bulk's_per_fOhm_m2": 2.26, "over_the_bulk's": 0.673, "over_the_bare_film's": 0.835, "quanta_with_the_chemical_potential_shifted_by_eV": {"-0.2": 21.0, "-0.1": 23.1, "+0.1": 20.7, "+0.2": 20.2}, "conductivity_over_the_bulk's_if_all_states_had_one_lifetime": 0.428}, "[1-21]": {"in_quanta_of_2e2_over_h_per_nm_of_width": 21.8, "per_area_of_the_cross_section_per_fOhm_m2": 1.52, "the_bulk's_per_fOhm_m2": 2.26, "over_the_bulk's": 0.673, "over_the_bare_film's": 0.856, "quanta_with_the_chemical_potential_shifted_by_eV": {"-0.2": 21.4, "-0.1": 23.1, "+0.1": 20.7, "+0.2": 20.2}, "conductivity_over_the_bulk's_if_all_states_had_one_lifetime": 0.46}}, "density_of_states_at_the_chemical_potential_per_eV_and_atom_of_the_conductor": 1.61, "the_bulk's_density_of_states": 1.38, "mean_of_the_two_faces'_work_functions_eV": 5.42, "adsorption_energy_eV_per_atom": 0.35, "moments_in_the_atoms'_spheres_muB": "none"}}, "agreement_on_the_conductance_per_area": {"[10-1]": {"range_across_methods_as_percent_of_their_mean": 3, "it_is": "below the bulk's in every method"}, "[1-21]": {"range_across_methods_as_percent_of_their_mean": 4, "it_is": "below the bulk's in every method"}}, "inside_the_film": {"about": "In r²SCAN. The shares of the conductance along [10-1] weigh each state by its projections on the atoms' spheres, which favour d orbitals.", "layers": 5, "spacings_of_the_top_layers_in_the_bulk_and_here_A": [[2.197, 2.283], [2.197, 2.19], [2.197, 2.181]], "the_cover": {"atoms_per_nm2": 8.0, "height_over_the_conductor's_highest_atom_A": 1.07, "bonds_within_1.25_times_its_shortest_A": {"Rh": [1.84, 1.94, 1.94]}, "percent_of_the_conductance": 1.5}, "percent_of_the_conductance_by_layer_from_the_top": [["Rh2", 15.0], ["Rh2", 22.0], ["Rh2", 18.8], ["Rh2", 20.5], ["Rh2", 22.2]]}, "structure_in_r²SCAN": {"repeat_A": [[4.0353, 2.3298, 0.0], [-1.3451, 2.3298, 0.0]], "currents'_directions": {"[10-1]": [1.0, 0.0, 0.0], "[1-21]": [0.0, -1.0, 0.0]}, "atoms_A": [["Rh", 1.402, 0.855, 7.571], ["Rh", 0.052, 0.076, 9.736], ["Rh", 2.743, 1.629, 11.926], ["Rh", 1.386, 0.846, 14.072], ["Rh", 0.045, 0.072, 16.357], ["Rh", 2.742, 3.182, 7.578], ["Rh", 1.401, 2.408, 9.729], ["Rh", 4.093, 3.962, 11.901], ["Rh", 2.739, 3.18, 14.136], ["Rh", 1.426, 2.422, 16.416], ["N", 1.309, 0.802, 17.484]], "their_moments_muB": [0.42, 0.18, -0.07, -0.12, -0.01, 0.34, 0.18, -0.08, -0.1, -0.02, 0.01]}, "notes_on_the_results": {"doubts": ["It has moments in r²SCAN, unlike the bulk in these runs. r²SCAN tends to overestimate a metal's moments, so they may be too large or spurious.", "The methods differ by over half on the largest moment, which is part of their spread.", "In r²SCAN the cover is unstable to its molecules at this coverage."]}, "run_times": ["r²SCAN relaxation of a bulk crystal, in VASP, 2 runs (1 atoms): 15 to 30 s each on 16 vCPUs (AMD EPYC).", "r²SCAN bands of a bulk crystal, in VASP (1 atoms): 231 s on 16 vCPUs (Intel Xeon).", "PBEsol relaxation of a bulk crystal, in VASP, 2 runs (1 atoms): 5 to 12 s each on 16 vCPUs (AMD EPYC).", "PBEsol bands of a bulk crystal, in VASP (1 atoms): 99 s on 16 vCPUs (AMD EPYC).", "RPBE relaxation of a bulk crystal, in VASP, 2 runs (1 atoms): 14 to 16 s each on 16 vCPUs (AMD EPYC).", "RPBE bands of a bulk crystal, in VASP (1 atoms): 103 s on 16 vCPUs (AMD EPYC).", "PBEsol relaxation of a film, in VASP, 10 runs (5 to 11 atoms): 64 to 1,364 s each on 16 vCPUs (AMD EPYC, Intel Xeon).", "r²SCAN relaxation of a film, in VASP, 5 runs (5 to 11 atoms): 184 to 1,543 s each on 16 vCPUs (AMD EPYC, Intel Xeon).", "r²SCAN single point of a film, in VASP, 10 runs (5 to 11 atoms): 216 to 1,527 s each on 16 vCPUs (AMD EPYC, Intel Xeon).", "r²SCAN bands of a film, in VASP, 2 runs (5 to 11 atoms): 514 to 3,607 s each on 16 vCPUs (AMD EPYC).", "r²SCAN single point of a bulk crystal, in VASP (1 atoms): 71 s on 16 vCPUs (Intel Xeon).", "PBEsol bands of a film, in VASP, 2 runs (5 to 11 atoms): 254 to 1,129 s each on 16 vCPUs (AMD EPYC).", "PBEsol single point of a film, in VASP, 4 runs (5 to 11 atoms): 73 to 595 s each on 16 vCPUs (AMD EPYC, Intel Xeon).", "PBEsol single point of a bulk crystal, in VASP (1 atoms): 22 s on 16 vCPUs (AMD EPYC).", "RPBE bands of a film, in VASP, 2 runs (5 to 11 atoms): 228 to 1,268 s each on 16 vCPUs (Intel Xeon).", "RPBE single point of a film, in VASP, 4 runs (5 to 11 atoms): 94 to 1,055 s each on 16 vCPUs (AMD EPYC).", "RPBE single point of a bulk crystal, in VASP (1 atoms): 17 s on 16 vCPUs (AMD EPYC).", "PBEsol relaxation of a film, in VASP, which ended unfinished (11 atoms): 3,261 s on 16 vCPUs (AMD EPYC).", "r²SCAN relaxation of a molecule, in VASP, 2 runs (2 atoms): 21 to 35 s each on 16 vCPUs (AMD EPYC).", "r²SCAN single point of a molecule, in VASP (2 atoms): 20 s on 16 vCPUs (AMD EPYC).", "PBEsol relaxation of a molecule, in VASP, 2 runs (2 atoms): 8 to 25 s each on 16 vCPUs (AMD EPYC, Intel Xeon).", "PBEsol single point of a molecule, in VASP (2 atoms): 11 s on 16 vCPUs (AMD EPYC).", "RPBE relaxation of a molecule, in VASP, 2 runs (2 atoms): 7 to 18 s each on 16 vCPUs (AMD EPYC, Intel Xeon).", "RPBE single point of a molecule, in VASP (2 atoms): 19 s on 16 vCPUs (AMD EPYC)."]}